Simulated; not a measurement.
{"formula": "MnVO4", "space_group": "Imma", "property": "infrared spectrum", "method": {"name": "r²SCAN+U (U = 1.7 eV on Mn and 1 eV on V), from the harmonic vibrations at Γ and the Born charges, with those charges from Berry phases, and with the electronic permittivity in HSE06", "program": "dft", "known_error": "In our tests of r²SCAN on 200 measured infrared and Raman lines of 41 crystals, half of the frequencies were within 1.6% and nine in ten within 7%, soft ones worst, but no intensity was compared with a measurement; none of those tests was on a magnet."}, "notes": ["In our tests HSE06's electronic permittivity was 5% below the measured one in MnO, and 7 to 25% below PBEsol+U's in four oxides.", "By symmetry, the optical modes are 5Ag + 2B1g + 4B2g + 4B3g, seen in Raman spectra alone; 6B1u + 4B2u + 5B3u, seen in infrared spectra alone; and 3Au, seen in neither.", "Only a few kinds of bond are examined in naming a mode's motion, so it may also stretch others.", "The magnetic order has less symmetry than the atoms, and the modes are averaged over its domains, so any splitting that it causes is left out.", "The lines are at their harmonic, transverse frequencies. Stability away from Γ wasn't calculated. Intensities are areas, averaged over directions and for a mole of the formula as it's written. A relative one has the largest as 100, and is null where symmetry forbids the line. Brackets give the direction of the field that is absorbed. Only the main shares of the kinetic energy are given.", "The remaining notes are on the crystal's structure and ground state.", "In our tests on oxides, the gap in r²SCAN with a U missed measured ones by 0.5 eV on average, and was about as often too wide as too narrow.", "r²SCAN+U can choose the wrong magnetic order, or give one to a crystal that really has none."], "caution": "Some of these results are doubtful; see the notes after them.", "structure": {"cell": {"a": 5.784, "b": 6.201, "c": 7.059}, "sites": [["Mn", "4c", 0.25, 0.25, 0.25], ["V", "4e", 0, 0.25, 0.7086], ["O", "8h", 0, 0.0487, 0.2395], ["O", "8i", 0.2338, 0.25, 0.5681]], "relaxed_in": "r²SCAN+U (U = 1.7 eV on Mn and 1 eV on V)", "starting_structure": "a calculated one from the Materials Project"}, "values": {"infrared_active_lines": 15, "strongest_line_cm-1": 599, "its_intensity_km_per_mol": 1660, "total_intensity_km_per_mol": 7895, "highest_polar_longitudinal_frequency_cm-1": 911, "lines": [{"frequency_cm-1": 82, "symmetry": "B3u (∥ a)", "relative_intensity": 29, "raman_active": false, "kinetic_energy": "Mn 53%, O 29%, V 18%"}, {"frequency_cm-1": 122, "symmetry": "B3g", "relative_intensity": null, "raman_active": true, "kinetic_energy": "O 95%", "motion": "turns VO₄ groups"}, {"frequency_cm-1": 191, "symmetry": "B3u (∥ a)", "relative_intensity": 8, "raman_active": false, "kinetic_energy": "Mn 51%, O 33%, V 16%", "motion": "stretches Mn–O"}, {"frequency_cm-1": 204, "symmetry": "B1u (∥ c)", "relative_intensity": 13, "raman_active": false, "kinetic_energy": "Mn 65%, O 19%, V 16%", "motion": "stretches Mn–O"}, {"frequency_cm-1": 205, "symmetry": "Ag", "relative_intensity": null, "raman_active": true, "kinetic_energy": "O 57%, V 43%", "motion": "shifts VO₄ groups"}, {"frequency_cm-1": 214, "symmetry": "Au", "relative_intensity": null, "raman_active": false, "kinetic_energy": "Mn 52%, O 48%"}, {"frequency_cm-1": 219, "symmetry": "B3u (∥ a)", "relative_intensity": 9, "raman_active": false, "kinetic_energy": "O 47%, Mn 38%, V 15%"}, {"frequency_cm-1": 250, "symmetry": "B2g", "relative_intensity": null, "raman_active": true, "kinetic_energy": "O 53%, V 47%", "motion": "shifts VO₄ groups"}, {"frequency_cm-1": 264, "symmetry": "B2u (∥ b)", "relative_intensity": 7, "raman_active": false, "kinetic_energy": "O 92%", "motion": "turns VO₄ groups"}, {"frequency_cm-1": 275, "symmetry": "Ag", "relative_intensity": null, "raman_active": true, "kinetic_energy": "O 63%, V 37%", "motion": "bends VO₄ groups"}, {"frequency_cm-1": 297, "symmetry": "B1g", "relative_intensity": null, "raman_active": true, "kinetic_energy": "O 100%", "motion": "bends VO₄ groups"}, {"frequency_cm-1": 301, "symmetry": "B3g", "relative_intensity": null, "raman_active": true, "kinetic_energy": "V 90%"}, {"frequency_cm-1": 315, "symmetry": "B2u (∥ b)", "relative_intensity": 75, "raman_active": false, "kinetic_energy": "O 73%, V 20%", "motion": "bends VO₄ groups"}, {"frequency_cm-1": 323, "symmetry": "Au", "relative_intensity": null, "raman_active": false, "kinetic_energy": "O 59%, Mn 41%"}, {"frequency_cm-1": 328, "symmetry": "B1u (∥ c)", "relative_intensity": 7, "raman_active": false, "kinetic_energy": "O 71%, V 19%", "motion": "bends VO₄ groups"}, {"frequency_cm-1": 394, "symmetry": "B2u (∥ b)", "relative_intensity": 45, "raman_active": false, "kinetic_energy": "V 49%, Mn 32%, O 19%"}, {"frequency_cm-1": 401, "symmetry": "B3g", "relative_intensity": null, "raman_active": true, "kinetic_energy": "O 97%", "motion": "bends VO₄ groups"}, {"frequency_cm-1": 411, "symmetry": "B1u (∥ c)", "relative_intensity": 1, "raman_active": false, "kinetic_energy": "O 85%", "motion": "bends VO₄ groups"}, {"frequency_cm-1": 423, "symmetry": "B1u (∥ c)", "relative_intensity": 1, "raman_active": false, "kinetic_energy": "Mn 77%, O 18%"}, {"frequency_cm-1": 425, "symmetry": "B2g", "relative_intensity": null, "raman_active": true, "kinetic_energy": "O 87%", "motion": "turns VO₄ groups"}, {"frequency_cm-1": 437, "symmetry": "Ag", "relative_intensity": null, "raman_active": true, "kinetic_energy": "O 93%", "motion": "bends VO₄ groups"}, {"frequency_cm-1": 468, "symmetry": "B1g", "relative_intensity": null, "raman_active": true, "kinetic_energy": "O 100%", "motion": "turns VO₄ groups"}, {"frequency_cm-1": 493, "symmetry": "B3g", "relative_intensity": null, "raman_active": true, "kinetic_energy": "O 98%", "motion": "stretches V–O antisymmetrically"}, {"frequency_cm-1": 553, "symmetry": "Au", "relative_intensity": null, "raman_active": false, "kinetic_energy": "O 92%", "motion": "bends VO₄ groups"}, {"frequency_cm-1": 559, "symmetry": "B3u (∥ a)", "relative_intensity": 69, "raman_active": false, "kinetic_energy": "O 74%, Mn 25%", "motion": "stretches Mn–O"}, {"frequency_cm-1": 595, "symmetry": "B2g", "relative_intensity": null, "raman_active": true, "kinetic_energy": "O 97%", "motion": "bends VO₄ groups"}, {"frequency_cm-1": 599, "symmetry": "B2u (∥ b)", "relative_intensity": 100, "raman_active": false, "kinetic_energy": "O 79%, Mn 20%", "motion": "stretches Mn–O"}, {"frequency_cm-1": 669, "symmetry": "B1u (∥ c)", "relative_intensity": 11, "raman_active": false, "kinetic_energy": "O 84%", "motion": "stretches V–O antisymmetrically"}, {"frequency_cm-1": 724, "symmetry": "Ag", "relative_intensity": null, "raman_active": true, "kinetic_energy": "O 93%", "motion": "stretches V–O antisymmetrically"}, {"frequency_cm-1": 734, "symmetry": "B3u (∥ a)", "relative_intensity": 91, "raman_active": false, "kinetic_energy": "O 80%, V 19%", "motion": "stretches V–O antisymmetrically"}, {"frequency_cm-1": 825, "symmetry": "Ag", "relative_intensity": null, "raman_active": true, "kinetic_energy": "O 94%", "motion": "stretches V–O symmetrically"}, {"frequency_cm-1": 863, "symmetry": "B2g", "relative_intensity": null, "raman_active": true, "kinetic_energy": "O 63%, V 37%", "motion": "stretches V–O antisymmetrically"}, {"frequency_cm-1": 885, "symmetry": "B1u (∥ c)", "relative_intensity": 9, "raman_active": false, "kinetic_energy": "O 85%", "motion": "stretches V–O"}]}, "ground_state": {"method": "r²SCAN+U", "program": "dft", "energy_above_hull_meV_per_atom": 5, "magnetic_order": "antiferromagnetic"}, "notes_on_the_results": {"notes": ["The second strongest line, at 734 cm⁻¹, is 91% as strong as the strongest, so a small error could make them change places.", "The Born charges, as means over directions and each element's atoms, are 3.56 for Mn, 5.59 for V and −2.29 for O. A line's dipole needn't follow from the mean Born charges, since their principal values run from 2.49 to 4.60 for Mn, from 2.36 to 7.38 for V and from −4.42 to −0.84 for O."]}, "run_times": {"this_property": ["r²SCAN+U finite-difference Γ-point phonons with their ground state (24 atoms, 64 k-points, spin-polarised): 9.7 min on 16 vCPUs (AMD EPYC).", "r²SCAN+U single point with Berry-phase polarisation, 22 runs (24 atoms, 108 k-points, spin-polarised): 15 to 47 s each on 16 vCPUs (AMD EPYC), summing to 14 min.", "HSE06 single point (24 atoms, 18 k-points, spin-polarised): 2.3 min on 16 vCPUs (AMD EPYC).", "HSE06 DFPT permittivity and Born charges with their ground state (24 atoms, 18 k-points, further k-points of its own for the field's response, spin-polarised): 5.5 min on 32 vCPUs (AMD EPYC).", "Together these used 10 vCPU-hours."]}}